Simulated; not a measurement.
{"formula": "K2CaNpTe4", "space_group": "P2/m", "property": "magnetic ground state among collinear orders", "method": {"name": "r²SCAN+rVV10", "program": "dft", "known_error": "On compounds of Ce, Yb and the actinides in our tests, it told rightly whether a magnet has a net moment or is an antiferromagnet in 29 of 41, and gave moments to 30 of 43 that have no magnetic order."}, "notes": ["The moments are spins alone, and a site's is that within a sphere whose radius is about 0.4 of its atom's shortest bond.", "A label such as Te1 counts that element's sites, in the structure's order.", "The values with spin–orbit coupling rest on a further run, with no atom moved and the spins started along c. All the others leave it out. A small change in an actinide's spin doesn't show that the coupling matters little.", "A partly filled 5f shell has several states in r²SCAN, and a calculation can end in one that is up to 0.1 eV per atom above the lowest, with another gap and another ranking of the magnetic orders.", "The moments on neptunium are the spins alone, without the orbital moment, which opposes the spin and is usually as large or larger. The real moments on neptunium, and their order, may be quite different, or they may vanish.", "The fillings of the 5f orbitals in these states weren't compared, so some of the difference between them may not be a coupling of the spins.", "With moments on an open 5f shell, the gap in r²SCAN+rVV10 was typically one to two thirds of HSE06's in our tests, both without spin–orbit coupling, which may narrow them.", "With spin–orbit coupling a gap in r²SCAN+rVV10 is usually too narrow, so it needn't be nearer the real one than the gap without."], "caution": "Some of these results are doubtful; see the notes after them.", "values": {"magnetic_order": "antiferromagnetic", "kind_of_order_is_decided_in_this_method": true, "net_moment_μB_per_formula_unit": 0.0, "site_moments_μB": {"Np": [3.3, -3.3], "Te1": [0.07, -0.07], "Te2": [0.07, -0.07, 0.0]}, "with_spin_orbit": {"sizes_of_spin_moments_μB": {"Np": 3.12}}, "without_it_on_the_same_k_points": {"sizes_of_spin_moments_μB": {"Np": 3.3}}, "list_of_orders": [{"order": "the ground state's order (spins opposed in half of the Np–Np pairs at 4.54 Å, all at 7.92 Å and half at 8.40 Å)", "energy_meV_per_magnetic_atom": -131}, {"order": "spins opposed in none of the Np–Np pairs at 4.54 Å, none at 7.92 Å and all at 8.40 Å", "energy_meV_per_magnetic_atom": -2.4}, {"order": "spins opposed in none of the Np–Np pairs at 4.54 Å, all at 7.92 Å and all at 8.40 Å", "energy_meV_per_magnetic_atom": -0.8}, {"order": "spins opposed in none of the Np–Np pairs at 4.54 Å, half at 7.92 Å and all at 8.40 Å", "energy_meV_per_magnetic_atom": -0.6}, {"order": "parallel spins", "energy_meV_per_magnetic_atom": 0}, {"order": "spins opposed in all of the Np–Np pairs at 4.54 Å, all at 7.92 Å and none at 8.40 Å", "energy_meV_per_magnetic_atom": 3.1}]}, "structure": {"cell": {"a": 7.827, "b": 4.556, "c": 8.465, "beta": 107.81}, "sites": [["K", "1a", 0, 0, 0], ["K", "1e", 0.5, 0.5, 0], ["Ca", "1f", 0, 0.5, 0.5], ["Np", "1g", 0.5, 0, 0.5], ["Te", "2m", 0.2502, 0, 0.712], ["Te", "2n", 0.2712, 0.5, 0.2883]], "relaxed_in": "r²SCAN+rVV10", "starting_structure": "a calculated one from the Alexandria database"}, "ground_state": {"method": "r²SCAN+rVV10", "program": "dft", "energy_above_hull_meV_per_atom": 0}, "notes_on_the_results": {"notes": ["By their coarse meshes of k-points, the list's energies can be several meV off.", "Spins are opposed in half of the Np–Np pairs at 4.56 Å.", "This is the lowest state found from 12 collinear starts. The list's distances and energies, per Np, are from rougher runs with fewer k-points, on the structure relaxed from parallel spins. With the two compared states relaxed and with the full k-points, this state lies 137 meV per Np below parallel spins. The list leaves out further states, from +0.2 up.", "The ground state's band edges weren't searched for again with spin–orbit coupling, so its gap with that may be too wide."]}}